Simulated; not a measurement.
{"reaction": "La(iBu)Cl2 → LaCl2 + iBu", "what": "Loss of iBu from dichloro(isobutyl)lanthanum as a radical, in the gas", "ligands": {"iBu": "isobutyl"}, "about": "Each species is calculated as one uncharged molecule in vacuum, in its lowest form found, whatever its form in a real solid, liquid or vapour. Molecules are chosen to fill series, and some have never been made.", "series": ["Loss of iBu from M(iBu)Cl2 as a radical, in the gas", "Loss of X from LaCl2X as a radical, in the gas", "Loss of iBu from La(iBu)Z2 as a radical, in the gas"], "method": {"program": "The DFT code, in Gaussian basis sets, with all electrons and scalar relativity (X2C).", "structures": "Shapes, conformers and spins were searched with the learned potential OrbMol-v2. The lowest few of each spin were then relaxed in PBE0-D3(BJ), which also gave the harmonic vibrations. That used x2c-TZVPPall on C and H, and the energies' basis on other atoms.", "energies": "Single points on those structures, each with a search for lower electronic states, in x2c-TZVPPall (quadruple zeta from K on) with added diffuse functions, and with no counterpoise correction. Open shells are unrestricted, and so is a singlet where that lowers it. Each species has the spin that is lowest in ωB97M-V, which is the main method. ωB97M(2) is a double hybrid. Its second-order term can fail badly for a partly filled d shell, above all in the first row.", "CCSD(T)": "On restricted Hartree–Fock orbitals, in x2c-TZVPPall, plus MP2's change on going to x2c-QZVPPall with added diffuse functions. Hf to Hg instead have cc-pwCVTZ-PP and cc-pwCVQZ-PP, with core potentials. The valence is correlated, with any shells just under it, and the rest is frozen. It isn't extrapolated to a complete basis.", "thermal_terms": "An ideal gas at 1 bar, of rigid rotors with PBE0-D3(BJ)'s unscaled harmonic vibrations. The entropy of modes under about 100 cm⁻¹ is damped by Grimme's formula. Only one conformer counts, so entropies and free energies of floppy molecules are rough. All the methods share these terms, and the spin–orbit shift.", "charges_and_bond_orders": "Intrinsic charges and spin populations come from the DFT code's own form of intrinsic atomic orbitals, and bond orders are Wiberg–Mayer indices in similar orbitals.", "spin_orbit_coupling": "Its shift is that of self-consistent two-component PBE0, in a triple-zeta basis with spin–orbit core potentials on heavy atoms. A light degenerate radical has its first-order lowering instead, and a free F, Cl or Br atom has its hydride's shift plus that lowering (an atom's from the DFT code's built-in PBE atom)."}, "check_against_measurements": "This reaction counts as unchecked, as the check had too few cases like it. On 30 measured transition metals' bond enthalpies (nearly all to F, Cl or methyl, and none of them to Zr or Hf), ωB97M-V is off by a mean of 18 kJ/mol (4.8%), and passes the marks that were set beforehand.", "check_of_the_search": "Of 139 random reactions that were searched again, with 2.5 times the effort and other random starts, 0 of 263 species and 2 of 32 saddles came out over 4 kJ/mol lower. The largest fall in a barrier was 41 kJ/mol (13%). The reaction enthalpies moved by a mean of 0.1 kJ/mol (0.04%). That leaves out 1 whose repeat hadn't ended.", "products_less_reactants": {"enthalpy_at_298_K_kJ_per_mol": {"ωB97M-V": 288.1, "PBE0-D3(BJ)": 272.0, "r²SCAN-D4": 260.1, "ωB97M(2)": 279.7, "CCSD(T)": 278.4}, "agreement": "The 5 values agree on its sign. They span 28 kJ/mol, or 10% of ωB97M-V's.", "its_parts_kJ_per_mol": {"ωB97M-V electronic energy": 294.1, "spin–orbit shift": 0.0, "PBE0-D3(BJ) zero-point energy": -6.3, "heating to 298 K": 0.3}, "PBE0-D3(BJ)_entropy_at_298_K_J_per_mol_K": 179, "ωB97M-V_Gibbs_energy_at_1_bar_kJ_per_mol": {"298 K": 235, "500 K": 195, "700 K": 156}, "D3(BJ)_dispersion's_part_of_PBE0's_value_kJ_per_mol": 12.1}, "the_broken_bond_in_PBE0-D3(BJ)": {"ligand": "iBu", "distances_Å": {"La–C": 2.412}, "bond_order": 0.84, "relaxed_force_constant_N_per_m": 137, "ligand's_intrinsic_charge_e": -0.27, "ligand's_Bader_charge_e": -0.52, "electronic_energy_to_part_the_unrelaxed_fragments_kJ_per_mol": 314, "their_relaxation_afterwards_kJ_per_mol": {"the rest": -4, "the ligand": -33}}, "ceilings_on_the_rate": {"method": "A rough ceiling, as no path was searched: the equilibrium constant, times the rate at which the two products would rejoin if every collision of hard spheres 5 Å across did so, and at most kT/h. A barrier to rejoining, a change of spin or the need to line up makes the real rate lower, perhaps by powers of ten. It's the forward rate alone, in the high-pressure limit, so a small molecule at a reactor's pressure can be far slower, and a surface far faster. The rates aren't checked against measurements, and an error of 10 kJ/mol changes one 8-fold at 300 °C. The methods share their entropies, whose error can be tenfold too, and isn't in the spread.", "200 °C": {"log10_of_the_rate_per_s": {"ωB97M-V": -12.4, "PBE0-D3(BJ)": -10.6, "r²SCAN-D4": -9.3, "ωB97M(2)": -11.5, "CCSD(T)": -11.3}, "spread_across_methods_in_powers_of_ten": 3.1, "in_ωB97M-V": {"set_by": "the products' parting", "ΔH_kJ_per_mol": 286, "log10_of_the_prefactor_of_exp(−ΔH/RT)_per_s": 19.2}}, "300 °C": {"log10_of_the_rate_per_s": {"ωB97M-V": -6.8, "PBE0-D3(BJ)": -5.3, "r²SCAN-D4": -4.2, "ωB97M(2)": -6.0, "CCSD(T)": -5.9}, "spread_across_methods_in_powers_of_ten": 2.5, "in_ωB97M-V": {"set_by": "the products' parting", "ΔH_kJ_per_mol": 285, "log10_of_the_prefactor_of_exp(−ΔH/RT)_per_s": 19.2}}, "400 °C": {"log10_of_the_rate_per_s": {"ωB97M-V": -2.8, "PBE0-D3(BJ)": -1.6, "r²SCAN-D4": -0.7, "ωB97M(2)": -2.2, "CCSD(T)": -2.1}, "spread_across_methods_in_powers_of_ten": 2.2, "in_ωB97M-V": {"set_by": "the products' parting", "ΔH_kJ_per_mol": 284, "log10_of_the_prefactor_of_exp(−ΔH/RT)_per_s": 19.2}}}, "species": [{"species": "La(iBu)Cl2", "name": "dichloro(isobutyl)lanthanum", "formula": "C4H9Cl2La", "spin": "singlet", "starts_relaxed": {"by the learned potential": 32, "by DFT, until clearly higher": 3}, "in_PBE0-D3(BJ)": {"bonds_to_the_centre": [{"ligand": "iBu", "count": 1, "distances_Å": {"La–C": 2.412}, "bond_order": 0.84, "relaxed_force_constant_N_per_m": 137, "ligand's_intrinsic_charge_e": -0.27}, {"ligand": "Cl", "count": 2, "distances_Å": {"La–Cl": 2.606}, "bond_order": 0.95, "relaxed_force_constant_N_per_m": 145, "ligand's_intrinsic_charge_e": -0.44}], "angles_degrees": {"C–La–Cl": [112, 113], "Cl–La–Cl": [124]}, "centre's_charge_e": {"intrinsic": 1.13, "Bader": 1.99}, "dipole_moment_D": 4.77, "highest_filled_level_eV": -6.56, "orbital_gap_eV": 4.63, "zero_point_energy_kJ_per_mol": 316.7, "entropy_at_298_K_J_per_mol_K": 451, "strongest_harmonic_infrared_bands_[cm⁻¹,km/mol]": [[298, 54], [308, 128], [2558, 176], [3040, 35], [3131, 38]], "atoms_Å": "La 0.000 0.000 0.000; C 2.325 0.914 -2.338; C 2.526 -0.159 -1.274; C 3.797 -0.963 -1.515; C 2.374 0.410 0.118; H 1.397 1.483 -2.200; H 2.315 0.494 -3.345; H 3.139 1.639 -2.275; H 1.706 -0.927 -1.465; H 3.909 -1.749 -0.766; H 4.662 -0.303 -1.437; H 3.805 -1.426 -2.505; H 2.880 -0.196 0.875; H 2.725 1.442 0.177; Cl -1.350 2.122 -0.684; Cl -0.788 -1.724 1.785"}}, {"species": "LaCl2", "name": "lanthanum dichloride", "formula": "Cl2La", "spin": "doublet", "⟨S²⟩_in_ωB97M-V": 0.751, "starts_relaxed": {"by the learned potential": 8, "by DFT, until clearly higher": 3}, "in_PBE0-D3(BJ)": {"bonds_to_the_centre": [{"ligand": "Cl", "count": 2, "distances_Å": {"La–Cl": 2.543}, "bond_order": 1.11, "relaxed_force_constant_N_per_m": 169, "ligand's_intrinsic_charge_e": -0.36}], "angles_degrees": {"Cl–La–Cl": [116]}, "centre's_charge_e": {"intrinsic": 0.72, "Bader": 1.41}, "centre's_intrinsic_spin_population": 1.02, "dipole_moment_D": 4.86, "highest_filled_level_eV": -4.35, "orbital_gap_eV": 2.19, "zero_point_energy_kJ_per_mol": 4.2, "entropy_at_298_K_J_per_mol_K": 317, "strongest_harmonic_infrared_bands_[cm⁻¹,km/mol]": [[323, 160]], "atoms_Å": "La 0.000 0.000 0.000; Cl -2.368 -0.686 0.623; Cl 1.252 -1.591 -1.539"}}, {"species": "iBu", "name": "isobutyl radical", "formula": "C4H9", "smiles": "[CH2]C(C)C", "spin": "doublet", "⟨S²⟩_in_ωB97M-V": 0.753}], "run_times": ["search over shapes, conformers and spins, with the learned potential OrbMol-v2, 3 runs (3 to 16 atoms): 11 to 76 s each on 4 vCPUs (AMD EPYC).", "PBE0-D3(BJ) relaxations and vibrations, in the DFT code (16 atoms): 473 s on 8 vCPUs (AMD EPYC).", "single points in four functionals, with PBE0's charges and bond orders, in the DFT code (16 atoms): 202 s on 8 vCPUs (AMD EPYC).", "PBE0-D3(BJ) relaxations and vibrations, in the DFT code, 2 runs (3 to 13 atoms): 43 to 355 s each on 4 vCPUs (AMD EPYC).", "single points in four functionals, with PBE0's charges and bond orders, in the DFT code, 2 runs (3 to 13 atoms): 35 to 116 s each on 4 vCPUs (AMD EPYC).", "PBE0 single points without and with spin–orbit coupling, in the DFT code (16 atoms): 15 s on 8 vCPUs (AMD EPYC).", "CCSD(T) in a triple-zeta basis, and MP2 in a quadruple-zeta one, in the DFT code (16 atoms): 517 s on 16 vCPUs (AMD EPYC).", "PBE0 single points without and with spin–orbit coupling, in the DFT code, 2 runs (3 to 13 atoms): 23 to 27 s each on 4 vCPUs (AMD EPYC).", "CCSD(T) in a triple-zeta basis, and MP2 in a quadruple-zeta one, in the DFT code, 2 runs (3 to 13 atoms): 80 to 99 s each on 8 vCPUs (AMD EPYC).", "PBE0-D3(BJ) single points of the two unrelaxed fragments, in the DFT code (3 atoms): 27 s on 4 vCPUs (AMD EPYC)."]}